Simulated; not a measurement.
{"formula": "HfNi2Zn3", "space_group": "P6/mmm", "property": "electric field gradients and quadrupole couplings", "method": {"name": "r²SCAN", "program": "our DFT code", "known_error": "In our tests on 74 crystals, 83 quadrupole couplings of various elements lay typically 10% from the measured ones, and within 25% four times in five, though small ones can be far off."}, "notes": ["The gradients are for atoms at rest. Vzz is the tensor's principal value of largest size. A coupling is the size of eQVzz/h, for the isotope's tabulated quadrupole moment Q (Stone, IAEA, INDC(NDS)-0833, 2021).", "Spin–orbit coupling is left out, which can move the gradients at and beside Hf. In our tests it moved some heavy elements' by next to nothing, and Bi's in Bi₂Se₃ by over half.", "The gradient at Ni is less sure than the known error says. In our repeats of gradients over 0.3 × 10²¹ V/m² that passed our other checks, our DFT code's and VASP's sizes differed by over a quarter at 17 of 48 sites of Ni and 12 of 44 of Ir, against 4% of all others."], "caution": "Some of these results are doubtful; see the notes after them.", "values": {"sites": {"Hf": {"Vzz_1e21_V_per_m2": 28.3, "asymmetry": 0.0, "isotope": "177Hf", "quadrupole_coupling_size_MHz": 2308, "highest_NQR_line_MHz": 495}, "Ni": {"Vzz_1e21_V_per_m2": 1.65, "asymmetry": 0.0, "isotope": "61Ni", "quadrupole_coupling_size_MHz": 6.44, "highest_NQR_line_MHz": 3.22}, "Zn": {"Vzz_1e21_V_per_m2": 5.61, "asymmetry": 0.76, "Vzz_axis": "at right angles to c", "isotope": "67Zn", "quadrupole_coupling_size_MHz": 16.6, "highest_NQR_line_MHz": 4.56}}}, "structure": {"cell": {"a": 4.85, "c": 4.067}, "sites": [["Hf", "1a", 0, 0, 0], ["Ni", "2c", "1/3", "2/3", 0], ["Zn", "3g", 0.5, 0, 0.5]], "relaxed_in": "r²SCAN", "starting_structure": "a calculated one from the Alexandria database"}, "ground_state": {"method": "r²SCAN", "program": "our DFT code", "energy_above_hull_meV_per_atom": 13, "magnetic_order": "none"}, "notes_on_the_results": {"notes": ["At Hf and Ni, a coarser mesh of k-points may change the gradient by up to a quarter, or by 0.04 × 10²¹ V/m² where it is small."]}, "run_times": {"this_property": ["Our DFT code, r²SCAN single point with electric field gradients, 2 runs (6 atoms): 24 s (2,704 k-points) and 40 s (5,780 k-points) on 4 vCPUs (AMD EPYC)."]}}